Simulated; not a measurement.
{"layers_of": "PhMe", "formula": "C7H8", "series": "Only the coverage changes.", "abbreviations": {"PhMe": "toluene, C7H8"}, "face": "Mo(110)", "about": "Part of a network of reactions for the thermal atomic layer deposition of Mo on itself. The slab was cut from the crystal at rev-vdW-DF2's lattice (a = 3.149 Å), and is 6.7 Å thick, with its lowest 50% of atoms held. In rev-vdW-DF2's tests of this slab with Cl, CO and an adatom, a finer k-mesh than the energies' moved an energy of adsorption by up to 0.03 eV (1.5%), a wider cell (where the site was the same) by 0.02 eV (0.8%), and more held layers by 0.02 eV (0.9%), where the percentages are of those energies' mean size. ", "method": "Plane-wave PAW DFT in our DFT code. rev-vdW-DF2 made the structures and vibrations, from starts that learned potentials proposed, and r²SCAN+rVV10, optB88-vdW and RPBE are single points on those structures. optB88-vdW is close kin to rev-vdW-DF2, so their agreement shows little. RPBE has no dispersion, so it binds large fragments too weakly, to the slab and to each other. A star marks what is adsorbed. Energies are electronic, with no zero-point energy unless they say so. PET-MAD ran with D3 dispersion. The slab is Mo100, with its lowest 50 atoms held, in a cell of 1.75 nm² by 25 Å, with a dipole correction. Its k-mesh is 2×2 shifted for structures and 3×3 for energies, which are extrapolated from a Gaussian smearing of 0.2 eV. Each energy had a search for lower electronic states. rev-vdW-DF2's also tested for a magnet, and the other methods have spin only where it found one. Each layer is the lowest that was found with every copy whole and touching the slab, and with no atom of the slab over about 1.8 Å from its site. It has to repeat with the cell, so an order that doesn't fit is missed. Copies may not come within bonding distance, of about 1.25 single bonds, except by metal, Si or B atoms, or as bare P. Nothing here tests a layer against breaking up, or against a compound of the film. The cell holds only a few copies, and some counts can't pack evenly in it. So where the binding jumps, and by how much, depends on the cell as well as on the ligand. ", "known_errors": ["Against 9 binding energies of H, O and small molecules on Ru, Rh and Ir, derived from measurements, the mean absolute error was 0.33 eV (29% of the mean size) in rev-vdW-DF2, 0.49 (43%) in r²SCAN+rVV10, 0.33 (29%) in optB88-vdW and 0.29 (25%) in RPBE. In rev-vdW-DF2, all of them were too strong. RPBE's error is mostly that of NH₃ and two alkanes, which it binds too weakly or not at all. In rev-vdW-DF2, 7 differences between them of over 0.2 eV (0.61 on average) were 25% off, and 100% had the right sign. So rev-vdW-DF2 missed our pass mark (0.2 eV and 25%, with differences under 50% off and 85% right in sign). Trends between faces are barely tested. No measured case had a halogen, a precursor or a large ligand, or was on Mo or a compound.", "Against the 7 densest layers seen in vacuum on Ru and Rh, the mean absolute error was 0.10 of a layer (17% of the mean size) in rev-vdW-DF2, 0.14 (23%) in r²SCAN+rVV10, 0.10 (17%) in optB88-vdW and 0.08 (14%) in RPBE. Ours end where one more molecule binds by under 30 kT, partly at assumed temperatures, and Cl's and Br's were 56% and 31% too dense in rev-vdW-DF2, though slow sticking may limit the measured ones. Against 2 measured falls of binding with coverage on Ru, the mean absolute error was 0.18 eV (41% of the mean size) in rev-vdW-DF2, 0.15 (34%) in r²SCAN+rVV10, 0.18 (40%) in optB88-vdW and 0.07 (16%) in RPBE. So rev-vdW-DF2 met our pass mark (20% in the layers, and 0.2 eV and 50% in the falls). No measured case was of a large ligand, or on Mo or a compound.", "For 42 random fragments and faces, a search twice as long from another seed differed by 0.010 eV a copy on average over 216 counts (4% of their mean change with coverage), and 0.24 at worst, where no atom of the slab had moved by over 0.8 Å. Where one had, it was 0.037 eV a copy on average over 69 counts (11% of their mean change with coverage), and 0.23 at worst.", "In 54 random cases with no spin in the narrower cells, VASP's r²SCAN+rVV10 gave the changes in a copy's mean energy with coverage within 0.011 eV of this program's on average (2.4% of their mean size), and 0.05 eV at worst."], "search": "At each count the learned potential PET-MAD began 64 to 96 relaxations, of ordered and random arrangements and of changes to the lowest. Another learned potential also ranked the lowest, with short anneals. DFT relaxed up to 5 of each count, and a lower one may exist.", "reaction": "PhMe(g) → PhMe*", "how_to_read": "A further copy's energy is the mean for those added since the row before. Structures have z from the clean slab's highest atom, and leave out H. Distances between copies leave out H.", "clean_face_in_rev-vdW-DF2": {"sides_Å": [[13.63, 0.0], [-4.54, 12.85]], "repeats_of_its_smallest_cell": 25, "work_function_eV": 4.84, "highest_atoms_Å": "Mo 0.00 0.00 -2.14; Mo -0.91 2.57 -2.14; Mo -1.82 5.14 -2.14; Mo -2.73 7.71 -2.14; Mo -3.64 10.28 -2.14; Mo 2.73 0.00 -2.14; Mo 1.82 2.57 -2.14; Mo 0.91 5.14 -2.14; Mo 0.00 7.71 -2.14; Mo -0.91 10.28 -2.14; Mo 5.45 0.00 -2.14; Mo 4.54 2.57 -2.14; Mo 3.64 5.14 -2.14; Mo 2.73 7.71 -2.14; Mo 1.82 10.28 -2.14; Mo 8.18 0.00 -2.14; Mo 7.27 2.57 -2.14; Mo 6.36 5.14 -2.14; Mo 5.45 7.71 -2.14; Mo 4.54 10.28 -2.14; Mo 10.91 0.00 -2.14; Mo 10.00 2.57 -2.14; Mo 9.09 5.14 -2.14; Mo 8.18 7.71 -2.14; Mo 7.27 10.28 -2.14; Mo 0.91 1.29 0.00; Mo 0.00 3.86 0.00; Mo -0.91 6.43 0.00; Mo -1.82 9.00 0.00; Mo -2.73 11.57 0.00; Mo 3.64 1.29 0.00; Mo 2.73 3.86 0.00; Mo 1.82 6.43 0.00; Mo 0.91 9.00 0.00; Mo 0.00 11.57 0.00; Mo 6.36 1.29 0.00; Mo 5.45 3.86 0.00; Mo 4.54 6.43 0.00; Mo 3.64 9.00 0.00; Mo 2.73 11.57 0.00; Mo 9.09 1.29 0.00; Mo 8.18 3.86 0.00; Mo 7.27 6.43 0.00; Mo 6.36 9.00 0.00; Mo 5.45 11.57 0.00; Mo 11.82 1.29 0.00; Mo 10.91 3.86 0.00; Mo 10.00 6.43 0.00; Mo 9.09 9.00 0.00; Mo 8.18 11.57 0.00"}, "layers": [{"copies": 1, "per_nm²": 0.6, "each_further_copy_eV": {"rev-vdW-DF2": -2.66, "r²SCAN+rVV10": -2.94, "optB88-vdW": -2.48, "RPBE": -0.88, "range": "2.06 eV, 92% of their mean size (0.46 eV without RPBE)", "signs": "agree"}, "in_rev-vdW-DF2": {"copies_by_their_bonds": {"C to 1 Mo (×3); C to 2 Mo (×2); C to 3 Mo": 1}, "bonds_to_the_slab_Å": {"C–Mo": "2.20 to 2.67"}, "mean_bader_charge_e": -0.91, "work_function_eV": 4.33, "largest_move_of_a_slab_atom_Å": 0.15, "structure_Å": "C 4.32 15.31 3.08; C 4.28 14.04 2.27; C 2.99 13.39 1.99; C 2.81 11.96 2.27; C 3.98 11.14 2.31; C 5.31 11.72 2.33; C 5.43 13.17 2.24"}}, {"copies": 2, "per_nm²": 1.1, "each_further_copy_eV": {"rev-vdW-DF2": -2.61, "r²SCAN+rVV10": -2.89, "optB88-vdW": -2.43, "RPBE": -0.75, "range": "2.14 eV, 99% of their mean size (0.46 eV without RPBE)", "signs": "agree"}, "mean_of_all_copies_eV": {"rev-vdW-DF2": -2.63, "r²SCAN+rVV10": -2.92, "optB88-vdW": -2.45, "RPBE": -0.82}, "in_rev-vdW-DF2": {"copies_by_their_bonds": {"C to 1 Mo (×3); C to 2 Mo (×2); C to 3 Mo": 2}, "bonds_to_the_slab_Å": {"C–Mo": "2.19 to 2.64"}, "to_the_nearest_other_copy_Å": "3.73", "mean_bader_charge_e": -0.99, "work_function_eV": 3.99, "largest_move_of_a_slab_atom_Å": 0.15, "structure_Å": "C 0.00 9.63 3.18; C 1.02 8.91 2.32; C 2.37 9.47 2.24; C 3.54 8.64 2.27; C 3.38 7.21 2.02; C 2.08 6.59 2.25; C 0.92 7.45 2.21; C 1.82 0.65 3.18; C 0.80 1.37 2.32; C -0.55 0.81 2.24; C -1.73 1.64 2.27; C -1.56 3.07 2.02; C -0.26 3.69 2.25; C 0.90 2.83 2.21"}}, {"copies": 3, "per_nm²": 1.7, "each_further_copy_eV": {"rev-vdW-DF2": -2.38, "r²SCAN+rVV10": -2.65, "optB88-vdW": -2.24, "RPBE": -0.49, "range": "2.16 eV, 111% of their mean size (0.41 eV without RPBE)", "signs": "agree"}, "mean_of_all_copies_eV": {"rev-vdW-DF2": -2.55, "r²SCAN+rVV10": -2.83, "optB88-vdW": -2.38, "RPBE": -0.71}, "in_rev-vdW-DF2": {"copies_by_their_bonds": {"C to 1 Mo (×3); C to 2 Mo (×2); C to 3 Mo": 2, "C to 1 Mo (×3); C to 2 Mo (×3)": 1}, "bonds_to_the_slab_Å": {"C–Mo": "2.20 to 2.68"}, "to_the_nearest_other_copy_Å": "3.86 to 4.36", "mean_bader_charge_e": -1.03, "work_function_eV": 3.63, "largest_move_of_a_slab_atom_Å": 0.17, "structure_Å": "C 1.19 4.00 3.10; C 0.01 3.56 2.27; C -0.18 2.12 1.99; C -1.47 1.49 2.28; C -2.62 2.33 2.32; C -2.51 3.77 2.35; C -1.19 4.36 2.23; C 6.19 10.24 3.06; C 6.13 8.95 2.28; C 4.83 8.32 2.00; C 4.64 6.89 2.27; C 5.80 6.06 2.32; C 7.14 6.63 2.35; C 7.27 8.07 2.24; C 6.05 2.31 3.20; C 6.03 1.10 2.29; C 4.75 0.45 1.99; C 4.57 -0.97 2.27; C 5.73 -1.80 2.27; C 7.06 -1.22 2.34; C 7.19 0.23 2.25"}}, {"copies": 4, "per_nm²": 2.3, "each_further_copy_eV": {"rev-vdW-DF2": -2.03, "r²SCAN+rVV10": -2.28, "optB88-vdW": -1.88, "RPBE": 0.19, "range": "2.47 eV, 155% of their mean size (0.40 eV without RPBE)", "signs": "differ, but only by RPBE's"}, "mean_of_all_copies_eV": {"rev-vdW-DF2": -2.42, "r²SCAN+rVV10": -2.69, "optB88-vdW": -2.26, "RPBE": -0.48}, "in_rev-vdW-DF2": {"copies_by_their_bonds": {"C to 1 Mo (×3); C to 2 Mo (×2); C to 3 Mo": 3, "C to 1 Mo (×2); C to 2 Mo (×4)": 1}, "bonds_to_the_slab_Å": {"C–Mo": "2.17 to 2.69"}, "to_the_nearest_other_copy_Å": "3.37 to 3.67", "mean_bader_charge_e": -1.09, "work_function_eV": 3.49, "largest_move_of_a_slab_atom_Å": 0.19, "structure_Å": "C -0.78 12.15 3.33; C 0.15 11.47 2.36; C 0.04 10.01 2.24; C 1.19 9.14 2.29; C 2.49 9.73 2.04; C 2.69 11.17 2.26; C 1.52 12.01 2.22; C 11.51 4.86 3.23; C 10.84 3.84 2.34; C 11.45 2.53 2.17; C 10.63 1.32 2.17; C 9.20 1.41 2.32; C 8.59 2.70 2.15; C 9.40 3.91 2.16; C 9.86 8.31 3.30; C 8.95 9.02 2.33; C 9.07 10.48 2.22; C 7.92 11.35 2.28; C 6.61 10.76 2.05; C 6.41 9.33 2.26; C 7.59 8.49 2.18; C 1.56 3.57 3.12; C 2.69 4.07 2.27; C 2.85 5.51 2.01; C 4.14 6.17 2.28; C 5.30 5.34 2.31; C 5.22 3.89 2.32; C 3.90 3.29 2.16"}}, {"copies": 5, "per_nm²": 2.9, "each_further_copy_eV": {"rev-vdW-DF2": 0.49, "r²SCAN+rVV10": 0.32, "optB88-vdW": 0.56, "RPBE": 2.82, "range": "2.50 eV, 239% of their mean size (0.24 eV without RPBE)", "signs": "agree"}, "mean_of_all_copies_eV": {"rev-vdW-DF2": -1.84, "r²SCAN+rVV10": -2.09, "optB88-vdW": -1.69, "RPBE": 0.18}, "in_rev-vdW-DF2": {"copies_by_their_bonds": {"C to 1 Mo (×3); C to 2 Mo (×2); C to 3 Mo": 2, "C to 1 Mo (×2); C to 3 Mo; H to 1 Mo": 1, "C to 1 Mo (×3); C to 2 Mo (×2); H to 1 Mo": 1, "C to 1 Mo (×3); C to 2 Mo (×3)": 1}, "bonds_to_the_slab_Å": {"C–Mo": "2.17 to 2.68", "H–Mo": "2.05 to 2.15"}, "to_the_nearest_other_copy_Å": "3.04 to 3.28", "mean_bader_charge_e": -1.01, "work_function_eV": 3.35, "largest_move_of_a_slab_atom_Å": 0.18, "structure_Å": "C 9.76 1.82 5.38; C 9.74 2.66 4.13; C 8.55 3.15 3.59; C 8.52 3.96 2.45; C 9.74 4.54 1.87; C 10.95 3.89 2.39; C 10.92 3.01 3.47; C -2.71 6.82 3.78; C -1.68 7.21 2.75; C -0.58 6.40 2.46; C 0.63 7.02 1.90; C 0.84 8.45 2.18; C -0.37 9.24 2.20; C -1.67 8.60 2.38; C 3.95 11.67 3.25; C 2.90 12.18 2.28; C 1.58 11.61 2.33; C 0.36 12.38 2.25; C 0.51 13.81 2.01; C 1.79 14.44 2.15; C 2.97 13.62 1.95; C 3.69 6.39 3.44; C 4.60 6.81 2.30; C 4.75 8.24 1.99; C 6.02 8.93 2.24; C 7.20 8.13 2.22; C 7.15 6.68 2.31; C 5.84 6.04 2.17; C 0.70 2.44 3.09; C 0.59 1.17 2.29; C -0.71 0.54 1.99; C -0.91 -0.88 2.26; C 0.24 -1.72 2.27; C 1.58 -1.16 2.33; C 1.71 0.28 2.29"}}], "denser_layers": "The search stopped once further copies bound over 3.5 eV more weakly than a lone one on PET-MAD. Beyond 4 in the cell further copies are unbound against PhMe(g) in every method, so those rows are forced packings. A real layer may saturate well before that.", "whether_the_methods_agree_on_further_copies": {"margin_eV": 0.05, "on_each_member's_sign": {"agree": 4, "disagree": 1}, "on_each_pair's_order": {"agree": 10, "disagree": 0}}, "run_times": ["a search for a fragment's layers with the learned potential PET-MAD (175 atoms): 1,630 s on 16 vCPUs (AMD EPYC).", "anneals by molecular dynamics, and relaxations with a learned potential, and not DFT, 5 runs (115 to 175 atoms): 56 to 98 s each on one shared H100.", "relaxations with a learned potential, and not DFT, 5 runs (115 to 175 atoms): 2 to 3 s each on one shared H100.", "rev-vdW-DF2 relaxation of a slab in our DFT code, 23 runs (100 to 175 atoms): 112 to 850 s each on 16 vCPUs (AMD EPYC, Intel Xeon).", "rev-vdW-DF2 single point on a slab in our DFT code, with a search for lower electronic states, 5 runs (100 to 145 atoms): 64 to 824 s each on 16 vCPUs (AMD EPYC).", "r²SCAN+rVV10 single point on a slab in our DFT code, with a search for lower electronic states, 6 runs (100 to 175 atoms): 253 to 483 s each on 16 vCPUs (AMD EPYC).", "optB88-vdW single point on a slab in our DFT code, with a search for lower electronic states, 6 runs (100 to 175 atoms): 78 to 199 s each on 16 vCPUs (AMD EPYC).", "RPBE single point on a slab in our DFT code, with a search for lower electronic states, 6 runs (100 to 175 atoms): 63 to 160 s each on 16 vCPUs (AMD EPYC, Intel Xeon).", "a run of our DFT code that needed more memory, 2 runs (160 to 175 atoms): 587 to 846 s each on 16 vCPUs (AMD EPYC).", "rev-vdW-DF2 single point on a slab in our DFT code, with a search for lower electronic states, 2 runs (160 to 175 atoms): 374 to 450 s each on 32 vCPUs (AMD EPYC)."]}